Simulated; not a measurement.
{"property": "core-level binding energies and their shifts (XPS)", "surface": "bare Mo(110)", "species": "What this step leaves on the surface.", "step": "Dissociative adsorption, on bare Mo(110): Mo(CO)₆ dissociates at its bond to CO", "equation": "Mo(CO)₆ → Mo(CO)₅* + CO*", "notation": "A star marks what is bound to the surface. CO is carbonyl.", "molecules": ["Mo(CO)₆, hexacarbonylmolybdenum"], "structure_from": "r²SCAN+rVV10 in our DFT code relaxed it, after a search with a learned potential. In that functional the step's energy is -6.45 eV, where a negative one is downhill. That doesn't show that the step occurs, and the product may have lower forms.", "series": ["Core levels after a step on several surfaces: Mo(CO)₆ dissociates at its bond to CO, changing the surface", "Core levels after a step on bare Mo(110): M(CO)₆ dissociates at its bond to CO, changing the central atom M", "Core levels after a step on bare Mo(110): MoL₆ dissociates at its bond to L, changing the ligand L"], "slab": "The slab was cut from the bulk crystal, with 4 atomic layers. The lowest 2 are held at the bulk's places. Here its cell has 65 Mo, 6 C and 6 O in all, on 1.12 nm², which makes 0.89 of the added species per nm².", "definition": "A binding energy is the energy that takes one electron out of that atom's core shell, with the other electrons relaxed and the nuclei held, as in the main line of an X-ray photoelectron spectrum (XPS). It counts from the Fermi level. For a shift from a gas, the clean face's work function is added. A shift is this line less the other, so that a positive one is a higher binding energy. Its initial-state part is the change in the depth of the shell's Kohn–Sham level without a hole, and its final-state part is the rest, which is negative where the hole is better screened. Satellites, multiplets and vibrations are left out.", "method": "Plane-wave PAW DFT in VASP 6.6.1, in r²SCAN, RPBE and PBEsol, all on that one structure, with a cutoff of 450 eV, real-space projectors, Gaussian smearing of 0.15 eV, a Γ-centred 3×3 mesh, and the Coulomb kernel cut off across the vacuum. The PAW files are Mo_sv, C and O. Each energy is the difference of two self-consistent total energies, with and without the hole (ΔSCF). The hole is spherical and has no spin, and the rest of the core is frozen. The runs have no spin. The electron goes to the Fermi level. Our own classical correction, for a charge and its mirror image with the calculated dipole, takes out the repulsion of the hole's periodic images. Charges are Bader's, from critic2, and count the hole's own. They're only a rough guide to a shift, since a hole makes its atom's basin swell, and the border between two atoms of one element moves easily. So a species' gain of Bader electrons overstates what the hole draws from the slab, most of all where its atom is bonded to the surface. A bond here is a distance within about 0.4 Å of the sum of two covalent radii.", "scale": "The calculation gives only differences, so each functional is made to match one measured line of each element, which no shift depends on: Mo 3d5/2 at 227.9 eV from the Fermi level in molybdenum (as given by the X-Ray Data Booklet); O 1s at 539.9 eV in H2O gas (as given by Ozaki et al., 2016); C 1s at 290.84 eV in CH4 gas (as given by Wang and Chong, 2025).", "known_errors": "Our lab check was on faces of metals, clean and with atoms or small molecules. r²SCAN missed 19 measured shifts of the substrate's own top atoms by 0.07 eV on average, or 20% of their mean size (RPBE by 0.06 eV and PBEsol by 0.06 eV), and by 0.1 at most, and had the right sign in 15 of the 15 of 0.2 eV or more. It missed 34 binding energies by 0.20 eV on average, or 0.05% (RPBE by 0.26 eV and PBEsol by 0.27 eV), and by 0.7 at most. In a change of those from one species or surface to another it missed by 0.29 eV, or 23% of the changes' mean size. That met our own marks. It had no case like this one, with such a species on this sort of substrate, so these values' errors may be larger. A transition metal's own line in a compound is less sure: r²SCAN missed 6 measured shifts of Ti, Cr, Fe and Co between gases by 0.45 eV on average, or 18% (HSE06 by 0.30 eV). On the molecules by which we chose the PAW files, r²SCAN's shifts differed on average from those of all-electron PySCF, whose whole core relaxes, by 0.17 eV for Mo (3%; 4 molecules; 0.04 eV in the final-state part alone), 0.03 eV for O (2%; 8 molecules; 0.05 eV in the final-state part alone) and 0.05 eV for C (1%; 10 molecules; 0.03 eV in the final-state part alone). In tests on Al, Cu or Ru, a line moved by 0.02 eV on average and 0.07 at most with the holes twice as far apart, at the same coverage (6 holes, in PBEsol); by 0.01 eV on average and 0.02 at most with a finer k-mesh (6 holes, in PBEsol); by 0.04 eV on average and 0.14 at most with a cutoff of 600 eV and exact projectors (6 holes, in r²SCAN). At the top of a tall species the holes' distance moved one by 0.11 eV. No thicker slab of a metal was tested. No shift of a surface species from a free molecule was checked against measurements, and such a one also has the error of the face's vacuum level. The lines are for this coverage, and include the field of the species in the other cells. In three PBEsol tests outside metals, a quarter of the coverage moved a line by 0.14 to 0.37 eV, or 14 to 27% of the species' change to the vacuum level. A line also depends on its structure: bonds 0.02 Å shorter moved one molecule's Hf 4f by 0.22 eV.", "not_calculated": "The lines of 3 further sorts of atom in or beside the species.", "substrate": {"about": "Its own lines are of a hole in a supercell of 64 atoms of the bulk crystal, at the slab's calculated lattice. The scales' crystals have lattices of their own, so even a pure metal's line can differ a little from the one that sets its scale.", "binding_energy_eV": {"Mo 3d5/2": {"r²SCAN": 227.9, "RPBE": 227.9, "PBEsol": 227.9}}, "clean_face's_work_function_eV": {"r²SCAN": 4.63, "RPBE": 4.45, "PBEsol": 4.74}, "work_function_with_the_species_in_r²SCAN_eV": 5.11}, "lines": [{"line": "Mo 3d5/2", "atom": "Mo1", "which_is": "Mo in C5MoO5, bonded to 5 C, and to 2 Mo of the surface", "atoms_like_it_with_itself": 1, "bond_lengths_ang": {"C": [2.04, 2.05, 2.12, 2.2, 2.23], "surface Mo": [2.63, 2.73]}, "height_over_the_clean_face's_outermost_heavy_atom_ang": 2.1, "binding_energy_eV": {"r²SCAN": 227.79, "RPBE": 227.8, "PBEsol": 227.76}, "shifts": [{"from": "the substrate's own line", "eV": {"r²SCAN": -0.1, "RPBE": -0.1, "PBEsol": -0.14}, "initial-state_part_in_r²SCAN_eV": -0.3, "final-state_part_in_r²SCAN_eV": 0.2}, {"from": "free Mo(CO)6's Mo bonded to 6 C", "eV": {"r²SCAN": -2.42, "RPBE": -2.47, "PBEsol": -2.3}, "initial-state_part_in_r²SCAN_eV": 0.29, "final-state_part_in_r²SCAN_eV": -2.71}], "in_r²SCAN": {"bader_charge_without_and_with_the_hole_e": [1.15, 0.75], "species'_gain_of_bader_electrons_with_the_hole": 1.04, "correction_for_the_hole's_images_already_included_eV": 0.0}}, {"line": "O 1s", "atom": "O2", "which_is": "O in C5MoO5, bonded to C, and to 3 Mo of the surface", "atoms_like_it_with_itself": 1, "bond_lengths_ang": {"C": [1.35], "surface Mo": [2.27, 2.31, 2.35]}, "height_over_the_clean_face's_outermost_heavy_atom_ang": 1.6, "binding_energy_eV": {"r²SCAN": 531.76, "RPBE": 531.77, "PBEsol": 531.97}, "shifts": [{"from": "free Mo(CO)6's O bonded to C", "eV": {"r²SCAN": -3.4, "RPBE": -3.35, "PBEsol": -3.09}, "initial-state_part_in_r²SCAN_eV": -0.22, "final-state_part_in_r²SCAN_eV": -3.18}], "in_r²SCAN": {"bader_charge_without_and_with_the_hole_e": [-1.18, -0.79], "species'_gain_of_bader_electrons_with_the_hole": 0.8, "correction_for_the_hole's_images_already_included_eV": 0.0}}, {"line": "C 1s", "atom": "C3", "which_is": "C in C5MoO5, bonded to O and Mo, and to 3 Mo of the surface", "atoms_like_it_with_itself": 3, "bond_lengths_ang": {"O": [1.28], "Mo": [2.12], "surface Mo": [2.25, 2.27, 2.35]}, "height_over_the_clean_face's_outermost_heavy_atom_ang": 1.6, "binding_energy_eV": {"r²SCAN": 284.57, "RPBE": 284.61, "PBEsol": 284.83}, "shifts": [{"from": "free Mo(CO)6's C bonded to O and Mo", "eV": {"r²SCAN": -4.2, "RPBE": -4.0, "PBEsol": -3.83}, "initial-state_part_in_r²SCAN_eV": -0.72, "final-state_part_in_r²SCAN_eV": -3.48}], "in_r²SCAN": {"bader_charge_without_and_with_the_hole_e": [0.01, -0.59], "species'_gain_of_bader_electrons_with_the_hole": 1.07, "range_of_the_like_atoms'_initial-state_shifts_from_this_one_eV": [-0.24, 0.02], "correction_for_the_hole's_images_already_included_eV": 0.0}}, {"line": "O 1s", "atom": "O4", "which_is": "O in C5MoO5, bonded to C, and to 2 Mo of the surface", "atoms_like_it_with_itself": 1, "bond_lengths_ang": {"C": [1.35], "surface Mo": [2.12, 2.27]}, "height_over_the_clean_face's_outermost_heavy_atom_ang": 1.8, "binding_energy_eV": {"r²SCAN": 531.25, "RPBE": 531.3, "PBEsol": 531.48}, "shifts": [{"from": "free Mo(CO)6's O bonded to C", "eV": {"r²SCAN": -3.9, "RPBE": -3.82, "PBEsol": -3.58}, "initial-state_part_in_r²SCAN_eV": -0.88, "final-state_part_in_r²SCAN_eV": -3.02}], "in_r²SCAN": {"bader_charge_without_and_with_the_hole_e": [-1.14, -0.76], "species'_gain_of_bader_electrons_with_the_hole": 0.82, "correction_for_the_hole's_images_already_included_eV": 0.0}}, {"line": "O 1s", "atom": "O5", "which_is": "O in C5MoO5, bonded to C, and to Mo of the surface", "atoms_like_it_with_itself": 1, "bond_lengths_ang": {"C": [1.28], "surface Mo": [2.09]}, "height_over_the_clean_face's_outermost_heavy_atom_ang": 2.2, "binding_energy_eV": {"r²SCAN": 530.75, "RPBE": 530.79, "PBEsol": 530.93}, "shifts": [{"from": "free Mo(CO)6's O bonded to C", "eV": {"r²SCAN": -4.4, "RPBE": -4.33, "PBEsol": -4.13}, "initial-state_part_in_r²SCAN_eV": -1.26, "final-state_part_in_r²SCAN_eV": -3.14}], "in_r²SCAN": {"bader_charge_without_and_with_the_hole_e": [-1.14, -0.76], "species'_gain_of_bader_electrons_with_the_hole": 0.87, "correction_for_the_hole's_images_already_included_eV": 0.0}}, {"line": "C 1s", "atom": "C6", "which_is": "C in CO, bonded to O, and to 3 Mo of the surface", "atoms_like_it_with_itself": 1, "bond_lengths_ang": {"O": [1.27], "surface Mo": [1.97, 2.25, 2.34]}, "height_over_the_clean_face's_outermost_heavy_atom_ang": 1.4, "binding_energy_eV": {"r²SCAN": 284.48, "RPBE": 284.51, "PBEsol": 284.73}, "shifts": [{"from": "free Mo(CO)6's C bonded to O and Mo", "eV": {"r²SCAN": -4.29, "RPBE": -4.1, "PBEsol": -3.93}, "initial-state_part_in_r²SCAN_eV": -0.83, "final-state_part_in_r²SCAN_eV": -3.46}], "in_r²SCAN": {"bader_charge_without_and_with_the_hole_e": [0.04, -0.54], "species'_gain_of_bader_electrons_with_the_hole": 1.11, "correction_for_the_hole's_images_already_included_eV": 0.0}}, {"line": "O 1s", "atom": "O7", "which_is": "O in C5MoO5, bonded to C", "atoms_like_it_with_itself": 2, "bond_lengths_ang": {"C": [1.14]}, "height_over_the_clean_face's_outermost_heavy_atom_ang": 3.8, "binding_energy_eV": {"r²SCAN": 532.42, "RPBE": 532.36, "PBEsol": 532.42}, "shifts": [{"from": "free Mo(CO)6's O bonded to C", "eV": {"r²SCAN": -2.73, "RPBE": -2.76, "PBEsol": -2.63}, "initial-state_part_in_r²SCAN_eV": -0.41, "final-state_part_in_r²SCAN_eV": -2.32}], "in_r²SCAN": {"bader_charge_without_and_with_the_hole_e": [-1.14, -0.73], "species'_gain_of_bader_electrons_with_the_hole": 0.92, "range_of_the_like_atoms'_initial-state_shifts_from_this_one_eV": [0.0, 0.1], "correction_for_the_hole's_images_already_included_eV": -0.01}}, {"line": "C 1s", "atom": "C8", "which_is": "C in C5MoO5, bonded to O and Mo", "atoms_like_it_with_itself": 2, "bond_lengths_ang": {"O": [1.14], "Mo": [2.04]}, "height_over_the_clean_face's_outermost_heavy_atom_ang": 3.8, "binding_energy_eV": {"r²SCAN": 285.77, "RPBE": 285.6, "PBEsol": 285.8}, "shifts": [{"from": "free Mo(CO)6's C bonded to O and Mo", "eV": {"r²SCAN": -2.99, "RPBE": -3.01, "PBEsol": -2.86}, "initial-state_part_in_r²SCAN_eV": -0.29, "final-state_part_in_r²SCAN_eV": -2.7}], "in_r²SCAN": {"bader_charge_without_and_with_the_hole_e": [0.91, 0.27], "species'_gain_of_bader_electrons_with_the_hole": 0.95, "correction_for_the_hole's_images_already_included_eV": 0.0}}, {"line": "Mo 3d5/2", "atom": "Mo9", "which_is": "surface Mo bonded to 10 Mo, and to 2 C and Mo of the species", "atoms_like_it_with_itself": 1, "bond_lengths_ang": {"Mo": "2.60 to 3.41", "species C": [2.12, 2.2], "species Mo": [2.63]}, "height_over_the_clean_face's_outermost_heavy_atom_ang": 0.1, "binding_energy_eV": {"r²SCAN": 227.87, "RPBE": 227.85, "PBEsol": 227.84}, "shifts": [{"from": "the substrate's own line", "eV": {"r²SCAN": -0.03, "RPBE": -0.04, "PBEsol": -0.06}, "initial-state_part_in_r²SCAN_eV": -0.02, "final-state_part_in_r²SCAN_eV": -0.01}], "in_r²SCAN": {"bader_charge_without_and_with_the_hole_e": [0.51, 0.02], "correction_for_the_hole's_images_already_included_eV": 0.0}}, {"line": "Mo 3d5/2", "atom": "Mo10", "which_is": "surface Mo bonded to 10 Mo, and to C and O of the species", "atoms_like_it_with_itself": 6, "bond_lengths_ang": {"Mo": "2.63 to 3.19", "species C": [2.34], "species O": [2.34]}, "height_over_the_clean_face's_outermost_heavy_atom_ang": 0.0, "binding_energy_eV": {"r²SCAN": 227.81, "RPBE": 227.79, "PBEsol": 227.8}, "shifts": [{"from": "the substrate's own line", "eV": {"r²SCAN": -0.08, "RPBE": -0.1, "PBEsol": -0.1}, "initial-state_part_in_r²SCAN_eV": 0.05, "final-state_part_in_r²SCAN_eV": -0.13}], "in_r²SCAN": {"bader_charge_without_and_with_the_hole_e": [0.27, -0.17], "range_of_the_like_atoms'_initial-state_shifts_from_this_one_eV": [-0.07, 0.23], "correction_for_the_hole's_images_already_included_eV": 0.0}}, {"line": "Mo 3d5/2", "atom": "Mo11", "which_is": "surface Mo bonded to 10 Mo, and to C and Mo of the species", "atoms_like_it_with_itself": 1, "bond_lengths_ang": {"Mo": "2.61 to 3.41", "species C": [2.25], "species Mo": [2.73]}, "height_over_the_clean_face's_outermost_heavy_atom_ang": 0.0, "binding_energy_eV": {"r²SCAN": 227.7, "RPBE": 227.69, "PBEsol": 227.68}, "shifts": [{"from": "the substrate's own line", "eV": {"r²SCAN": -0.2, "RPBE": -0.21, "PBEsol": -0.22}, "initial-state_part_in_r²SCAN_eV": -0.17, "final-state_part_in_r²SCAN_eV": -0.03}], "in_r²SCAN": {"bader_charge_without_and_with_the_hole_e": [0.19, -0.28], "correction_for_the_hole's_images_already_included_eV": 0.0}}, {"line": "Mo 3d5/2", "atom": "Mo12", "which_is": "surface Mo bonded to 10 Mo, and to 2 C of the species", "atoms_like_it_with_itself": 1, "bond_lengths_ang": {"Mo": "2.65 to 3.35", "species C": [2.09, 2.35]}, "height_over_the_clean_face's_outermost_heavy_atom_ang": 0.0, "binding_energy_eV": {"r²SCAN": 227.58, "RPBE": 227.58, "PBEsol": 227.57}, "shifts": [{"from": "the substrate's own line", "eV": {"r²SCAN": -0.31, "RPBE": -0.32, "PBEsol": -0.33}, "initial-state_part_in_r²SCAN_eV": -0.27, "final-state_part_in_r²SCAN_eV": -0.04}], "in_r²SCAN": {"bader_charge_without_and_with_the_hole_e": [0.38, -0.09], "correction_for_the_hole's_images_already_included_eV": 0.0}}], "agreement_of_the_functionals": {"shifts_whose_sign_they_agree_on": 10, "shifts_whose_sign_they_disagree_on": 0, "other_shifts_within_0.1_eV_of_zero_in_one_or_more": 3, "their_mean_span": "0.17 eV, or 8% of the shifts' mean size"}, "clean_face's_top_atoms'_binding_energies_in_r²SCAN_eV": ["Mo bonded to 10 Mo, 0.0 Å deep: 227.71", "Mo bonded to 14 Mo, 2.1 Å deep: 228.03"], "structure": {"about": "In Å, with z along the outward normal. The atoms with lines are numbered, and the rest of the species and the slab's nearest atoms follow.", "cell_ang": [[10.891, 0.0, 0.0], [-3.63, 10.268, 0.0], [0.0, 0.0, 22.0]], "atoms": ["Mo1 0.00 0.00 0.00", "O2 3.34 -0.48 -0.48", "C3 -1.95 -0.71 -0.45", "O4 -0.98 3.24 -0.33", "O5 -3.02 -1.19 0.09", "C6 -0.96 -4.95 -0.73", "O7 0.89 -2.53 1.71", "C8 -0.84 0.68 1.72", "Mo9 1.12 1.29 -2.00", "Mo10 -2.67 -4.04 -2.05", "Mo11 -0.72 -1.58 -2.11", "Mo12 -1.76 0.99 -2.07", "O -2.05 -5.36 -0.21", "C 2.12 0.09 -0.56", "C 0.57 -1.65 1.07", "C -0.53 2.03 -0.74", "O -1.35 1.05 2.68", "Mo 0.18 -4.07 -2.08", "Mo -3.47 -1.52 -1.93", "Mo 0.19 3.72 -2.04", "Mo 1.88 -1.49 -2.02", "Mo -1.61 -6.66 -2.04", "Mo -2.53 3.63 -1.94", "Mo 3.77 1.12 -2.02", "Mo 4.71 -1.49 -2.04", "Mo -3.46 -5.32 -4.21", "Mo -1.68 -2.78 -4.24", "Mo -2.59 -0.24 -4.27", "Mo 0.16 -0.18 -4.20", "Mo 1.99 2.42 -4.25", "Mo -4.43 1.14 -2.09", "Mo -5.36 -4.01 -2.11", "Mo -0.75 2.40 -4.23", "Mo 2.86 3.70 -2.14", "Mo 1.08 -2.74 -4.30", "Mo -4.40 -2.77 -4.24", "Mo -3.47 2.37 -4.20", "Mo 2.87 -0.16 -4.19", "Mo -0.74 -5.35 -4.23", "Mo -8.00 -4.03 -2.11"]}, "run_times": ["the ground state of a slab in VASP, in PBEsol and then RPBE and then r²SCAN (77 atoms): 4,226 s on 16 vCPUs (AMD EPYC).", "a core hole of a slab in VASP, in PBEsol and then RPBE and then r²SCAN, 12 runs (77 atoms): 1,808 to 5,392 s each on 16 vCPUs (AMD EPYC, Intel Xeon)."]}